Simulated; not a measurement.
{"formula": "ZrFe4Ge6", "space_group": "I-42m", "property": "relaxed structure and formation energy", "method": {"name": "r²SCAN", "program": "dft", "known_error": "On magnetic metals in our tests, it missed measured formation enthalpies by 0.08 eV per atom and volumes by 2% on average. Its competing phases and elements may have used any of our builds. Put on one zero, their energies agreed within 0.13 meV per atom in nine of ten, but about one magnetic run in fifty ended in another state."}, "notes": ["A learned potential took the relaxation's first steps, and DFT finished it. No distortion of lower symmetry was looked for, except any that an order of spins or orbitals brings, so the crystal may be unstable against one.", "The hull is built from a list of measured and predicted phases of these elements, in the same method. Most of those were relaxed by a learned potential and then loosely by DFT, which in a few left the potential's cell as it was.", "In our tests the cohesive energies of 22 transition metals missed by 0.4 eV per atom on average, and a compound carries its elements' errors in proportion.", "A label such as Ge1 counts that element's sites, in the structure's order.", "The formation energy is relative to ω-Zr (lower in r²SCAN than its usual form), ferromagnetic bcc Fe and diamond Ge.", "Our list of phases has no other structure of this formula, so none was compared.", "r²SCAN puts the magnetic metals Cr, Fe and Co too low in energy beside many of their compounds, so one that has been made can seem unstable, most of all where that element is among its competing phases. In our tests, the formation energies of CoSb, Co₂P, Zr₂Co, HfCo₂, FeGe, FeSi and Cr₃Si lay about 0.1 to 0.2 eV per atom above measured ones, but those of Pt's alloys with Cr or Fe (CrPt₃, FePt, FePt₃ and Fe₃Pt) lay about as far below.", "r²SCAN can give a metal moments that are too large, or that the real one lacks, and can choose the wrong order."], "caution": "Some of these results are doubtful; see the notes after them.", "structure": {"cell": {"a": 6.119, "c": 8.693}, "sites": [["Zr", "2a", 0, 0, 0], ["Fe", "8i", 0.1718, 0.1718, 0.4199], ["Ge", "4c", 0, 0.5, 0], ["Ge", "8i", 0.1779, 0.1779, 0.706]], "relaxed_in": "r²SCAN", "before_relaxation": {"source": "a calculated one from the Alexandria database", "space_group": "I-42m", "cell": {"a": 6.143, "c": 8.735}, "sites": [["Zr", "2a", 0, 0, 0], ["Fe", "8i", 0.1731, 0.1731, 0.4209], ["Ge", "4c", 0, 0.5, 0], ["Ge", "8i", 0.1778, 0.1778, 0.7056]]}}, "values": {"formation_energy_eV_per_atom": -0.06, "energy_above_hull_meV_per_atom": 160, "cohesive_energy_eV_per_atom": 4.39, "band_gap_eV": 0.0, "states_at_fermi_level_per_eV_per_atom": 0.06, "unenhanced_sommerfeld_coefficient_mJ_per_K2_per_mol_of_atoms": 0.14, "density_g_per_cm3": 7.66, "volume_Å3_per_atom": 14.79, "magnetic_order": "antiferromagnetic", "kind_of_order_is_decided_in_this_method": true, "net_moment_μB_per_formula_unit": 0.0, "dimensions_of_bonding": 3, "is_polar": false, "nearest_neighbours_Å": {"Fe–Ge": 2.27, "Zr–Fe": 2.92}, "neighbours": {"Zr": "4 Fe at 2.92 Å and 12 Ge (4 at 2.98, 4 at 3.06 and 4 at 3.31 Å)", "Fe": "6 Ge at 2.27 to 2.49 Å, 2 Fe at 2.52 Å and 1 Zr at 2.92 Å", "Ge1": "4 Fe at 2.37 Å, 4 Ge at 2.88 Å and 2 Zr at 3.06 Å", "Ge2": "4 Fe (1 at 2.27, 2 at 2.40 and 1 at 2.49 Å), 7 Ge (2 at 2.88, 1 at 3.08 and 4 at 3.27 Å) and 2 Zr at 2.98 and 3.31 Å"}, "lowest_mixture_of_other_formulas": [{"formula": "ZrFe6Ge6", "space_group": "P6/mmm", "share_of_atoms": 0.788, "formation_energy_eV_per_atom": -0.206, "structure_is_from": "the Materials Project"}, {"formula": "Ge", "share_of_atoms": 0.121}, {"formula": "ZrGe2", "space_group": "Cmcm", "share_of_atoms": 0.091, "formation_energy_eV_per_atom": -0.625, "structure_is_from": "the Materials Project"}], "energy_above_that_mixture_meV_per_atom": 160}, "notes_on_the_results": {"notes": ["The states at the Fermi level are averaged over about 0.1 eV. Its bands overlap so little that this average may be what gives it most of them, so they and the Sommerfeld coefficient are only rough.", "The relaxed crystal is itself among the listed phases, one from Alexandria.", "In its magnetic order, a distortion shifts atoms by up to 0.02 Å, which is averaged out in the structure that is given.", "Any gap is under 0.05 eV, as the valence and conduction bands touch or nearly do."]}, "run_times": {"relaxation_and_ground_state": ["The learned potential PET-OMat, first guess at the structure, which DFT may not use (11 atoms): 10 s on 4 vCPUs (AMD EPYC).", "r²SCAN single point, 9 runs (11 atoms): from 10 s (5×5×5 k-mesh, light settings) to 27 s (6×6×6 k-mesh, spin-polarised, light settings) on 4 vCPUs (AMD EPYC), summing to 2.5 min.", "r²SCAN single point, 5 runs (spin-polarised): from 10 s (22 atoms, 108 k-points, light settings) to 72 s (11 atoms, 8×8×8 k-mesh) on 16 vCPUs (AMD EPYC), summing to 2.5 min.", "r²SCAN relaxation, 2 runs (11 atoms, 5×5×5 k-mesh, 6 steps): 21 to 25 s each on 4 vCPUs (AMD EPYC).", "r²SCAN relaxation, 3 runs (11 atoms, 200 k-points, spin-polarised): from 27 s (8 steps) to 50 s (7 steps) on 16 vCPUs (AMD EPYC), summing to 1.8 min.", "r²SCAN single point with band energies, 3 runs (11 atoms, 8×8×8 k-mesh, spin-polarised): from 76 s (bands at 52 k-points) to 1.8 min (bands at 402 k-points) on 16 vCPUs (AMD EPYC), summing to 4.4 min.", "Together these used 2.5 vCPU-hours."]}}